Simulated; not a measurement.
{"formula": "Sc2PtB6", "space_group": "Pbam", "property": "electric field gradients and quadrupole couplings", "method": {"name": "r²SCAN", "program": "dft", "known_error": "These runs use's own PAW data, which differ from the ground state's."}, "notes": ["The gradients are for atoms at rest. Vzz is the tensor's principal value of largest size. A coupling is the size of eQVzz/h, for the isotope's tabulated quadrupole moment Q (Stone, IAEA, INDC(NDS)-0833, 2021). A site's number counts its element's sites in the structure's order.", "Spin–orbit coupling is left out, which can move the gradients at and beside Pt. In our tests it moved some heavy elements' by next to nothing, and Bi's in Bi₂Se₃ by over half.", "We haven't compared a gradient at Pt with measurement, so the known error doesn't cover it."], "caution": "Some of these results are doubtful; see the notes after them.", "structure": {"cell": {"a": 8.959, "b": 11.251, "c": 3.489}, "sites": [["Sc", "4g", 0.0536, 0.1258, 0], ["Sc", "4g", 0.1773, 0.415, 0], ["Pt", "4g", 0.1441, 0.6816, 0], ["B", "4h", 0.0191, 0.2879, 0.5], ["B", "4h", 0.0532, 0.5627, 0.5], ["B", "4h", 0.1018, 0.9732, 0.5], ["B", "4h", 0.1359, 0.8214, 0.5], ["B", "4h", 0.2, 0.2412, 0.5], ["B", "4h", 0.2472, 0.0769, 0.5]], "relaxed_in": "r²SCAN", "starting_structure": "a calculated one from the Open Quantum Materials Database"}, "values": {"sites": {"Sc1": {"Vzz_1e21_V_per_m2": -0.8, "asymmetry": 0.54, "isotope": "45Sc", "quadrupole_coupling_size_MHz": 4.27, "highest_NQR_line_MHz": 0.887}, "Sc2": {"Vzz_1e21_V_per_m2": -0.5, "asymmetry": 0.17, "isotope": "45Sc", "quadrupole_coupling_size_MHz": 2.66, "highest_NQR_line_MHz": 0.569}, "Pt": {"Vzz_1e21_V_per_m2": -4.07, "asymmetry": 0.17, "Vzz_axis": "along a"}, "B1": {"Vzz_1e21_V_per_m2": 1.02, "asymmetry": 0.4, "isotope": "11B", "quadrupole_coupling_size_MHz": 1.0, "highest_NQR_line_MHz": 0.515}, "B2": {"Vzz_1e21_V_per_m2": 1.32, "asymmetry": 0.17, "isotope": "11B", "quadrupole_coupling_size_MHz": 1.29, "highest_NQR_line_MHz": 0.65}, "B3": {"Vzz_1e21_V_per_m2": -0.49, "asymmetry": 0.26, "isotope": "11B", "quadrupole_coupling_size_MHz": 0.482, "highest_NQR_line_MHz": 0.244}, "B4": {"Vzz_1e21_V_per_m2": 1.46, "asymmetry": 0.81, "isotope": "11B", "quadrupole_coupling_size_MHz": 1.43, "highest_NQR_line_MHz": 0.791}, "B5": {"Vzz_1e21_V_per_m2": -1.21, "asymmetry": 0.96, "isotope": "11B", "quadrupole_coupling_size_MHz": 1.18, "highest_NQR_line_MHz": 0.676}, "B6": {"Vzz_1e21_V_per_m2": 1.12, "asymmetry": 0.78, "isotope": "11B", "quadrupole_coupling_size_MHz": 1.1, "highest_NQR_line_MHz": 0.604}}}, "ground_state": {"method": "r²SCAN", "program": "dft", "energy_above_hull_meV_per_atom": 14, "magnetic_order": "none"}, "notes_on_the_results": {"notes": ["By Löwdin's projections in the DFT code, Pt's d orbitals hold 8.57 electrons, and dxy + dx²−y² − (dxz + dyz)/2 − dz² is −0.08, with z along the axis of Vzz. These counts move charge from anions to cations, so they compare only between sites with like neighbours, and to about 0.03 electron. A positive imbalance makes Vzz more positive, but uneven p orbitals, which aren't counted, often outweigh it.", "The gradient at Pt is what is left of large parts that cancel.", "At Sc1, Sc2, B1, B2, B3, B4, B5 and B6, a coarser mesh of k-points may change the gradient by up to a quarter, or by 0.04 × 10²¹ V/m² where it is small.", "Where the asymmetry is near 1, Vzz's sign and axis say little."]}, "run_times": {"this_property": ["r²SCAN single point with electric field gradients (36 atoms, 320 k-points): 3.2 min on 4 vCPUs (Intel Xeon).", "r²SCAN single point with electric field gradients on a coarser k-mesh as a check (36 atoms, 162 k-points): 1.8 min on 4 vCPUs (Intel Xeon).", "r²SCAN single point (36 atoms, 240 k-points): 35 s on 16 vCPUs (AMD EPYC).", "Together these used 29 vCPU-minutes."]}}